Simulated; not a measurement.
{"formula": "AuAsO4", "space_group": "C2/c", "property": "electronic permittivity and Born charges", "method": {"name": "HSE06 perturbation theory, with the ions held, on the structure from r²SCAN", "program": "dft", "known_error": "In our tests of HSE06 on 19 crystals without moments, the electronic permittivity was typically 2% from the measured one, and at worst 35% too low."}, "notes": ["The indices and the reflectance, at normal incidence, hold well below the gap and above the vibrations, and the polarisability is by Clausius and Mossotti's relation. A single permittivity is a mean over directions, and the single index and the reflectance follow from the mean electronic permittivity. The principal indices are listed lowest first, and the birefringence is their spread.", "Tensors have x along a and y in the plane of a and b, and a Born tensor is that of the atom at its site's listed position, with a row for each direction of the field. An element's sites are numbered in the structure's order.", "The structure's stability wasn't tested in HSE06.", "The values leave out spin–orbit coupling.", "The remaining notes are on the crystal's structure and ground state.", "In our tests on compounds of Rh, Ir, Pd, Pt or Au with oxygen or a halogen, the gap in r²SCAN was typically 30 to 50% narrower than HSE06's, which may itself be too wide."], "structure": {"cell": {"a": 8.031, "b": 5.879, "c": 7.849, "beta": 96.33}, "sites": [["Au", "4c", 0.25, 0.25, 0], ["As", "4e", 0, 0.0658, 0.25], ["O", "8f", 0.0212, 0.2291, 0.0743], ["O", "8f", 0.1808, 0.0861, 0.7826]], "relaxed_in": "r²SCAN", "starting_structure": "a calculated one from the Materials Project"}, "values": {"electronic_permittivity": 3.64, "refractive_index": 1.91, "principal_refractive_indices": [1.762, 1.927, 2.022], "birefringence": 0.26, "reflectance_below_the_gap": 0.097, "electronic_polarisability_Å3_per_formula_unit": 10.3, "electronic_permittivity_tensor": [[3.89, 0, -0.19], [0, 3.11, 0], [-0.19, 0, 3.91]], "born_charges_e": [{"site": "Au", "mean": 2.44, "tensor": [[2.95, 0.86, 0.27], [1.23, 1.56, 0.78], [-0.67, 0.7, 2.8]]}, {"site": "As", "mean": 4.12, "tensor": [[4.21, 0, -1.82], [0, 3.8, 0], [1.48, 0, 4.34]]}, {"site": "O1", "mean": -1.65, "tensor": [[-2.04, -0.6, 1.16], [-0.51, -1.16, 0.65], [0.59, 0.52, -1.75]]}, {"site": "O2", "mean": -1.63, "tensor": [[-1.54, -0.71, -0.38], [-0.79, -1.52, -0.8], [-1.0, -0.95, -1.82]]}]}, "ground_state": {"method": "r²SCAN", "program": "dft", "energy_above_hull_meV_per_atom": 0, "magnetic_order": "none"}, "run_times": {"this_property": ["HSE06 single point (12 atoms, 30 k-points): 15 s on 16 vCPUs (AMD EPYC).", "HSE06 DFPT permittivity and Born charges with their ground state (12 atoms, 30 k-points): 5.2 min on 16 vCPUs (AMD EPYC).", "Together these used 87 vCPU-minutes."]}}